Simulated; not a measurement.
{"formula": "AgMgVO4", "space_group": "Pnma", "property": "surface energy and band edges", "of": {"face": "(1 0 1)", "termination": "O (out of Ag2VO), with 2 O at 0.47 Å, Ag2V (out of Ag2VO) at 1.49 Å and V at 1.72 Å beneath it as cut"}, "method": {"name": "r²SCAN on a slab, with HSE06 for the band edges that are marked so", "program": "dft", "known_error": "In our tests on ten faces, ionisation energies were on average 0.4 eV off in HSE06 and 0.8 in r²SCAN, and up to 1.1 and 1.7 too low (MgO), and seven faces' affinities 0.3 and 0.4 eV off on average, and up to 0.9 and 1.2; the surface energy is untested."}, "notes": ["The band edges are the crystal's own, and leave out the face's states in the gap.", "The cut isn't flat, but goes round some atoms.", "The slab is bare and stoichiometric. A learned potential (PET-OMat) chose its cut and starting positions, from which r²SCAN relaxed it, with its middle held. A reconstruction may have been missed.", "The remaining notes are on the crystal's structure and ground state.", "r²SCAN puts Cu's and Ag's filled d levels too high, so such a compound's gap is typically 0.8 to 1.5 eV too narrow, and can close."], "values": {"surface_energy_J_per_m2": 0.83, "ionisation_energy_eV": 7.26, "electron_affinity_eV": 4.62, "ionisation_energy_hse06_eV": 8.07, "electron_affinity_hse06_eV": 4.26, "gap_at_face_eV": 2.42, "filled_surface_states_above_valence_top_eV": 0.21, "tensile_surface_stress_averaged_over_directions_N_per_m": 0.9, "outer_atoms_move_out_from_slab_middle_A": {"O": -0.14}}, "structure": {"cell": {"a": 9.408, "b": 6.705, "c": 5.315}, "sites": [["Ag", "4c", 0.1507, 0.25, 0.4973], ["Mg", "4a", 0, 0, 0], ["V", "4c", 0.3218, 0.25, 0.023], ["O", "4c", 0.1348, 0.25, 0.0584], ["O", "4c", 0.3841, 0.25, 0.7141], ["O", "8d", 0.1144, 0.5516, 0.6833]], "relaxed_in": "r²SCAN", "starting_structure": "a calculated one from the Materials Project", "slab": {"atoms": 140, "thickness_A": 23.1, "surface_cell": {"a": 6.7, "b": 10.81, "gamma": 90.0}}}, "ground_state": {"method": "r²SCAN", "program": "dft", "energy_above_hull_meV_per_atom": 11, "magnetic_order": "none"}, "notes_on_the_results": {"notes": ["The cut breaks 11.0 Mg–O (2.03 to 2.30 Å) and 5.5 Ag–O (2.34 to 2.48 Å) bonds per nm², besides 24.8 Ag–O (2.94 to 3.07 Å) contacts, for the two new faces together."]}, "run_times": {"this_property": ["The learned potential PET-OMat, first guess at the structure, which DFT may not use (28 atoms): 11 s on 4 vCPUs (AMD EPYC).", "The learned potential PET-OMat, screening and relaxations of candidate slabs, 3 runs (at most 128 atoms): from 3.8 min (1 face) to 13 min (13 faces) on 16 vCPUs (Intel Xeon), summing to 21 min.", "r²SCAN relaxation in a fixed cell (56 atoms, 8 k-points, cell with vacuum, 7 steps): 2.3 min on 4 vCPUs (Intel Xeon 6975P-C).", "r²SCAN single point, 11 runs (cell with vacuum): from 15 s (56 atoms, 6 k-points) to 80 s (168 atoms, 6 k-points) on 16 vCPUs (AMD EPYC), summing to 6.6 min.", "r²SCAN single point, 5 runs: from 16 s (28 atoms, 36 k-points) to 35 s (56 atoms, 6 k-points, cell with vacuum) on 4 vCPUs (AMD EPYC), summing to 1.9 min.", "r²SCAN relaxation in a fixed cell, 7 runs (cell with vacuum): from 25 s (56 atoms, 12 k-points, 5 steps) to 2.2 min (168 atoms, 6 k-points, 6 steps) on 16 vCPUs (AMD EPYC), summing to 9.0 min.", "r²SCAN single point with band energies, 4 runs (cell with vacuum): from 89 s (84 atoms, 8 k-points, bands at 18 k-points) to 2.7 min (168 atoms, 6 k-points, bands at 14 k-points) on 16 vCPUs (AMD EPYC), summing to 8.0 min.", "r²SCAN single point with band energies, 2 runs (28 atoms, bands at 1 k-point): 10 s (24 k-points) and 13 s (32 k-points) on 4 vCPUs (AMD EPYC).", "HSE06 single point with band energies (28 atoms, 32 k-points, bands at 3 k-points): 47 s on 16 vCPUs (AMD EPYC).", "HSE06 single point, 4 runs (cell with vacuum): from 1.7 min (56 atoms, 6 k-points) to 3.5 min (112 atoms, 4 k-points) on 16 vCPUs (AMD EPYC), summing to 10 min.", "Together these used 15 vCPU-hours.", "These runs were for 4 cuts of its faces together."]}}